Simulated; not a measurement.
{"formula": "Sr2Fe2OSe2F2", "space_group": "I4/mmm", "property": "phonon spectrum", "method": {"name": "harmonic phonons by finite displacements in r²SCAN", "program": "The DFT code for the forces and phonopy 4.13 for the interpolation, with our own scripts for the force constants and sums", "known_error": "In our tests of r²SCAN on magnetic insulators, mostly with a U, the highest optical frequency at Γ, without any longitudinal shift, was typically 1% from the measured one and at worst 35% (17 crystals), and the entropy, which lacks the spins' part, up to 22% too low (4)."}, "notes": ["The force constants are from frozen waves at 8 distinct wavevectors, on a superlattice that is at least 11 Å across.", "In its magnetic state the force constants repeat in a cell 2 times the primitive one, in which modes are counted.", "The LO–TO splitting is from Born charges and ε∞ found by perturbation theory with PBEsol+U, on the crystal as relaxed in PBEsol+U, with a U of 3.5 eV on Fe, so the longitudinal modes and the highest frequency are less sure than the rest.", "The modes are counted in a larger cell than the crystal's primitive one, and each wave holds several of the crystal's own. So Γ, the zone's boundary and a wave that doubles the cell are here the larger cell's, and no frequency counts as the crystal's value at one of those.", "The sums over the modes are given whether or not the crystal survives to each temperature, and leave out anharmonicity, thermal expansion and the spins' part.", "An instability between the calculated wavevectors could be missed, as could a weak one to a uniform strain.", "The Debye temperature is that of a Debye spectrum with the same mean frequency, and can lie far from the usual one, which rests on the sound waves.", "The dispersion's lines are in the reciprocal axes of the conventional cell, and run from Γ up to the wave that doubles the cell in which modes are counted, so each point also has the modes that are folded onto it. A point with * is interpolated, which is least sure for the lowest branches, and can make a real mode imaginary. At ζ = 0 the longitudinal modes have their shift for that direction. The moments make some equivalent directions unlike. Each line is only one of those, and its indices don't say which.", "Wavevectors q are in the reciprocal axes of the conventional cell.", "The remaining notes are on the crystal's structure and ground state.", "r²SCAN can choose the wrong magnetic order, or give one to a crystal that really has none.", "r²SCAN puts the magnetic metals Cr, Fe and Co too low in energy beside many of their compounds, so this crystal's energy above the hull may be too high."], "caution": "The crystal's structure or ground state is in some doubt; see the notes after the results.", "values": {"has_imaginary_modes": false, "highest_frequency_cm-1": 477, "dispersion_in_the_larger_cell_cm-1": {"(ζ, 0, 0)": {"ζ = 0": [0, 0, 0, 77, 81, 81, 95, 97, 101, 101, 103, 110, 112, 114, 115, 123, 124, 126, 127, 133, 136, 136, 141, 145, 146, 151, 157, 159, 159, 168, 173, 176, 177, 190, 206, 206, 215, 223, 232, 234, 246, 246, 251, 266, 301, 301, 302, 322, 330, 332, 396, 402, 424, 477], "ζ = 1/2*": [54, 54, 87, 87, 91, 92, 99, 99, 100, 100, 103, 103, 103, 105, 120, 120, 132, 135, 141, 142, 142, 142, 143, 150, 150, 151, 152, 154, 163, 169, 180, 180, 187, 191, 228, 228, 233, 233, 252, 252, 252, 253, 268, 268, 268, 268, 292, 292, 292, 293, 386, 439, 439, 466], "ζ = 1": [47, 47, 51, 51, 58, 71, 95, 97, 103, 110, 112, 114, 115, 115, 116, 122, 124, 126, 127, 130, 130, 133, 142, 142, 145, 146, 156, 159, 159, 160, 176, 177, 177, 197, 206, 206, 215, 223, 232, 232, 234, 246, 246, 285, 302, 302, 302, 330, 332, 380, 396, 396, 424, 424]}, "(ζ, ζ, 0)": {"ζ = 0": [0, 0, 0, 77, 81, 81, 95, 97, 101, 101, 103, 110, 112, 114, 115, 123, 124, 126, 127, 133, 136, 136, 141, 145, 146, 151, 157, 159, 159, 168, 173, 176, 177, 190, 206, 206, 215, 223, 232, 234, 246, 246, 251, 266, 301, 301, 302, 322, 330, 332, 396, 402, 424, 477], "ζ = 1/4*": [53, 71, 74, 74, 78, 85, 89, 95, 98, 101, 102, 107, 109, 127, 127, 128, 131, 132, 134, 134, 137, 138, 146, 146, 150, 155, 155, 156, 156, 159, 163, 169, 185, 196, 221, 221, 227, 235, 237, 240, 241, 241, 261, 261, 269, 272, 305, 305, 317, 318, 395, 419, 422, 465], "ζ = 1/2": [47, 47, 51, 51, 58, 71, 95, 97, 103, 110, 112, 114, 115, 115, 116, 123, 124, 126, 127, 130, 130, 133, 142, 142, 145, 146, 156, 159, 159, 160, 176, 177, 177, 197, 206, 206, 215, 223, 232, 232, 234, 246, 246, 285, 302, 302, 302, 330, 332, 380, 396, 396, 424, 424]}, "(0, 0, ζ)": {"ζ = 0": [0, 0, 0, 81, 81, 95, 96, 97, 101, 101, 103, 110, 112, 114, 115, 123, 124, 126, 127, 133, 136, 136, 141, 141, 145, 146, 151, 157, 159, 159, 176, 177, 189, 190, 206, 206, 215, 223, 232, 232, 234, 246, 246, 286, 301, 301, 302, 330, 332, 374, 396, 396, 424, 424], "ζ = 1/2*": [25, 25, 34, 70, 70, 88, 95, 98, 101, 109, 109, 110, 113, 113, 118, 118, 124, 128, 130, 130, 134, 134, 141, 141, 145, 145, 155, 157, 159, 159, 177, 177, 182, 195, 206, 206, 215, 223, 232, 232, 234, 246, 246, 286, 302, 302, 302, 331, 331, 377, 396, 396, 424, 424], "ζ = 1": [47, 47, 51, 51, 58, 71, 95, 97, 103, 110, 112, 114, 115, 115, 116, 123, 124, 126, 127, 130, 130, 133, 142, 142, 145, 146, 156, 159, 159, 160, 176, 177, 177, 197, 206, 206, 215, 223, 232, 232, 234, 246, 246, 285, 302, 302, 302, 330, 332, 380, 396, 396, 424, 424]}}, "density_of_states": {"bin_width_cm-1": 25, "percent_of_modes": [0, 1, 5, 10, 14, 17, 12, 4, 4, 10, 5, 5, 5, 1, 0, 2, 2, 2, 2, 0]}, "mean_frequency_cm-1": 188, "mean_frequency_by_element_cm-1": {"Sr": 129, "Fe": 153, "O": 339, "Se": 135, "F": 258}, "debye_temperature_of_the_mean_frequency_K": 360, "widest_gap_cm-1": 6, "branch_groups": [{"branches": 34, "range_cm-1": [0, 200], "kinetic_energy_percent": {"Se": 34, "Sr": 33, "Fe": 29}}, {"branches": 16, "range_cm-1": [206, 380], "kinetic_energy_percent": {"F": 69, "Fe": 13, "O": 11}}, {"branches": 4, "range_cm-1": [386, 477], "kinetic_energy_percent": {"O": 91}}], "zero_point_energy_meV_per_atom": 34.9, "vibrational_free_energy_meV_per_atom": {"50 K": 34, "100 K": 31, "200 K": 13, "298 K": -15, "600 K": -143, "1000 K": -372}, "vibrational_entropy_J_per_K_mol_atoms": {"50 K": 3.0, "100 K": 10.3, "200 K": 22.9, "298 K": 31.8, "600 K": 48.4, "1000 K": 61.0}, "isochoric_heat_capacity_J_per_K_mol_atoms": {"50 K": 6.6, "100 K": 14.7, "200 K": 21.1, "298 K": 23.0, "600 K": 24.4, "1000 K": 24.8}, "isochoric_specific_heat_at_298_K_J_per_g_K": 0.415, "mean_on_site_force_constant_N_per_m": {"Sr": 101, "Fe": 93, "O": 121, "Se": 93, "F": 78}, "rms_displacement_along_one_axis_at_298_K_Å": {"Sr": 0.093, "Fe": 0.099, "O": 0.11, "Se": 0.089, "F": 0.1}, "rms_displacement_along_one_axis_at_0_K_Å": {"Sr": 0.042, "Fe": 0.049, "O": 0.063, "Se": 0.042, "F": 0.062}, "rms_displacement_by_axis_at_298_K_Å": {"Sr": {"c": 0.106, "perpendicular to c": 0.086}, "Fe": {"c": 0.116, "perpendicular to c": 0.09}, "O": {"c": 0.154, "perpendicular to c": 0.08}, "Se": {"c": 0.088, "perpendicular to c": 0.09}, "F": {"c": 0.107, "perpendicular to c": 0.096}}}, "structure": {"cell": {"a": 4.069, "c": 18.755}, "sites": [["Sr", "4e", 0, 0, 0.1746], ["Fe", "4c", 0, 0.5, 0], ["O", "2a", 0, 0, 0], ["Se", "4e", 0, 0, 0.4042], ["F", "4d", 0, 0.5, 0.25]], "relaxed_in": "r²SCAN", "starting_structure": "a calculated one from the Materials Project"}, "ground_state": {"method": "r²SCAN", "program": "dft", "energy_above_hull_meV_per_atom": 26, "magnetic_order": "antiferromagnetic"}, "notes_on_the_results": {"notes": ["At Γ the optical modes are at 77, 81 (×2), 95, 97, 101 (×2), 103, 110, 112, 114, 115, 123, 124, 126, 127, 133, 136 (×2), 141 (×2), 145, 146, 151, 157, 159, 159, 168, 176, 177, 190, 206 (×2), 215, 223, 232 (×2), 234, 246, 246, 251, 301 (×2), 302, 322, 330, 332, 396 (×2), 424 and 424 cm⁻¹. That is without the field of a longitudinal wave, with which the highest is 477 cm⁻¹.", "On the zone's boundary, where a wave doubles the cell, the lowest mode at each point is 47 cm⁻¹ at q = (0, 0, 1), 53 cm⁻¹ at q = (1/4, 1/4, 0), 55 cm⁻¹ at q = (1/2, 0, 1/2), 61 cm⁻¹ at q = (1/4, 1/4, 1/2) and 71 cm⁻¹ at q = (1/4, 1/4, 1). The softest has 49% of its kinetic energy on Fe and 39% on Se, and moves the atoms mostly perpendicular to c. Fe moves furthest.", "The forces are those of its calculated antiferromagnetic order at 0 K.", "The remaining notes are on the crystal's structure and ground state.", "Without a U, the gap in r²SCAN of a compound with moments on an open d shell can be several times too narrow."]}, "run_times": {"this_property": ["r²SCAN single point, 147 runs (spin-polarised): from 78 s (36 atoms, 96 k-points) to 9.4 min (72 atoms, 48 k-points) on 16 vCPUs (AMD EPYC), summing to 9.6 h.", "PBEsol+U single point, 2 runs (36 atoms, 18 k-points, spin-polarised): 41 to 42 s each on 4 vCPUs (AMD EPYC).", "PBEsol+U single point (36 atoms, 75 k-points, spin-polarised): 26 s on 16 vCPUs (AMD EPYC).", "PBEsol+U search for the lowest filling of the orbitals (36 atoms, 9 k-points, spin-polarised, light settings): 44 s on 16 vCPUs (AMD EPYC).", "PBEsol+U relaxation (36 atoms, 18 k-points, spin-polarised, 6 steps): 36 s on 16 vCPUs (AMD EPYC).", "PBEsol+U single point with band energies, 3 runs (36 atoms, 75 k-points, spin-polarised): from 35 s (bands at 10 k-points) to 82 s (bands at 60 k-points) on 16 vCPUs (AMD EPYC), summing to 2.8 min.", "PBEsol+U DFPT permittivity and Born charges with their ground state (36 atoms, 32 k-points, 128-point k-mesh for the field's response in a reduced basis, spin-polarised): 12 min on 32 vCPUs (AMD EPYC).", "phonopy, phonon spectrum and thermal properties from given force constants (18 atoms): 5 s on 4 vCPUs (AMD EPYC).", "phonopy, phonon density of states from given force constants (18 atoms): 3 s on 4 vCPUs (AMD EPYC).", "phonopy, phonon dispersion from given force constants (18 atoms): 2 s on 4 vCPUs (AMD EPYC).", "Together these used 162 vCPU-hours."]}}